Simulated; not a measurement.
{"formula": "Th(SO4)(OH)2", "space_group": "Pnma", "property": "electronic permittivity and Born charges", "method": {"name": "HSE06 perturbation theory, with the ions held, on the structure from r²SCAN", "program": "dft", "known_error": "In our tests of HSE06 on 19 crystals without moments, the electronic permittivity was typically 2% from the measured one, and at worst 35% too low, but no tested crystal was molecular or hydrogen-bonded."}, "notes": ["The indices and the reflectance, at normal incidence, hold well below the gap and above the vibrations, and the polarisability is by Clausius and Mossotti's relation. A single permittivity is a mean over directions, and the single index and the reflectance follow from the mean electronic permittivity. The principal indices are listed lowest first, and the birefringence is their spread.", "Tensors have x along a and y in the plane of a and b, and a Born tensor is that of the atom at its site's listed position, with a row for each direction of the field. An element's sites are numbered in the structure's order.", "The structure's stability wasn't tested in HSE06.", "The values leave out spin–orbit coupling.", "The remaining notes are on the crystal's structure and ground state.", "The gap in r²SCAN is typically 20 to 30% too narrow, by our tests."], "values": {"electronic_permittivity": 2.72, "refractive_index": 1.65, "principal_refractive_indices": [1.64, 1.647, 1.665], "birefringence": 0.026, "reflectance_below_the_gap": 0.06, "electronic_polarisability_Å3_per_formula_unit": 11.0, "electronic_permittivity_tensor": [[2.71, 0, 0], [0, 2.77, 0], [0, 0, 2.69]], "born_charges_e": [{"site": "Th", "mean": 5.42, "tensor": [[5.13, 0, -0.27], [0, 5.93, 0], [0.14, 0, 5.21]]}, {"site": "H", "mean": 0.48, "tensor": [[0.65, 0.01, -0.08], [0.03, 0.36, 0.04], [-0.09, 0.06, 0.45]]}, {"site": "S", "mean": 4.11, "tensor": [[3.91, 0, -0.58], [0, 4.16, 0], [0.47, 0, 4.27]]}, {"site": "O1", "mean": -1.84, "tensor": [[-2.74, 0, 0.93], [0, -1.0, 0], [0.79, 0, -1.77]]}, {"site": "O2", "mean": -1.71, "tensor": [[-2.12, 0, -0.96], [0, -0.95, 0], [-1.09, 0, -2.07]]}, {"site": "O3", "mean": -1.67, "tensor": [[-1.54, 0.41, 0], [0.51, -1.94, 0.73], [-0.08, 0.66, -1.52]]}, {"site": "O4", "mean": -1.81, "tensor": [[-1.2, -0.22, -0.25], [-0.17, -2.48, -1.1], [-0.12, -1.15, -1.75]]}]}, "structure": {"cell": {"a": 11.752, "b": 6.065, "c": 7.11}, "sites": [["Th", "4c", 0.0633, 0.25, 0.1484], ["H", "8d", 0.1603, -0.0178, 0.8338], ["S", "4c", 0.3609, 0.25, 0.948], ["O", "4c", 0.272, 0.25, 0.0956], ["O", "4c", 0.4735, 0.25, 0.0375], ["O", "8d", 0.0881, 0.5023, 0.8979], ["O", "8d", 0.1539, 0.5516, 0.3297]], "relaxed_in": "r²SCAN", "starting_structure": "a measured one from the Crystallography Open Database"}, "ground_state": {"method": "r²SCAN", "program": "dft", "energy_above_hull_meV_per_atom": 0, "magnetic_order": "none"}, "run_times": {"this_property": ["HSE06 single point (40 atoms, 8 k-points): 24 s on 16 vCPUs (AMD EPYC).", "HSE06 DFPT permittivity and Born charges with their ground state (40 atoms, 8 k-points, further k-points of its own for the field's response): 68 s on 32 vCPUs (AMD EPYC).", "Together these used 43 vCPU-minutes."]}}